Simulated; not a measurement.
{"formula": "GeS2", "space_group": "P2_1/c", "property": "point defect", "of": {"defect": "Ge vacancy", "site": ["Ge", "4e", 0.3399, 0.5026, 0.7045]}, "method": {"name": "r²SCAN+rVV10 supercell at one k-point, searched from several starting structures in PBEsol, corrected for its size, and set against HSE06's band edges", "program": "VASP 6.6.1, with our DFT code for the band edges and the permittivity, and pydefect 0.10.1 for the correction", "known_error": "This sort of defect wasn't checked systematically, but donors' levels deeper than 0.1 eV were 0.4 eV from measured ones on average, and anion vacancies' 0.6 eV; formation energies were 0.5 eV off for Schottky and Frenkel pairs, nearly all in halides, and a like calculation of neutral oxygen vacancies was 0.8 eV off."}, "notes": ["Charges from +2 to −4 were calculated, in a supercell of 96 atoms whose images lie 13.2 Å apart. There, at one mean-value k-point, away from Γ, VASP relaxed 60 defect structures with PBEsol, and then, with r²SCAN+rVV10, the best at each charge that the defect held. A relaxation stops, often at its first step in the second functional, once it is predicted to gain under 4 meV more in the first or 8 meV in the second, and that gain is counted. One that runs out of steps may have up to 50 meV left. The size correction (after Kumagai and Oba) uses a static permittivity of 4.2 to 8.0 by axis. Of three sites it is on the one that is lowest at a charge of −4, by 0.23 and 0.54 eV in PBEsol. Its other charges were started only there, and on another site its levels may differ. Of the four sites that Ge has, only three were calculated.", "The remaining notes are on the crystal's structure and ground state.", "A real form can lie above another if it is made at high pressure or temperature. DFT can also misrank two forms, as r²SCAN puts rutile above anatase, and hcp Co above bcc.", "The gap in r²SCAN+rVV10 is typically 20 to 30% too narrow, by our tests."], "caution": "Some of these results are doubtful; see the notes after them.", "values": {"host_band_gap_eV": 3.47, "stable_charges": [2, 1, 0, -2], "further_charges_may_be_stable": true, "transition_levels": [{"charges": "+2/+1", "above_valence_band_eV": 0.84, "below_conduction_band_eV": 2.63}, {"charges": "+1/0", "above_valence_band_eV": 1.05, "below_conduction_band_eV": 2.42}, {"charges": "0/-2", "above_valence_band_eV": 2.31, "below_conduction_band_eV": 1.16}], "formation_energy_with_fermi_level_at_valence_band_top_eV": {"+2": 0.18, "+1": 1.02, "0": 2.07, "-1": 4.46, "-2": 6.69, "-3": 10.33, "-4": 13.85}, "formation_energy_with_fermi_level_in_mid_gap_eV": 2.07, "growth_for_these_energies": {"favours_the_defect": "most", "chemical_potentials_from_elements_at_0_K_eV": {"Ge": -1.17}, "in_equilibrium_with": ["elemental S"]}, "opposite_growth": {"chemical_potentials_from_elements_at_0_K_eV": {"Ge": 0.0}, "in_equilibrium_with": ["elemental Ge"], "adds_to_formation_energy_eV": 1.17}, "unpaired_electrons": {"+2": 0, "+1": 1, "0": 0, "-2": 0}, "capture_of_a_carrier": {"charge_before": -2, "captures": "hole", "zero_phonon_line_eV": 2.23, "relaxation_energy_eV": 0.33, "mean_phonon_energy_meV": 32, "huang_rhys_factor": 10.0, "classical_barrier_to_nonradiative_capture_eV": 2.79, "emission_peak_if_radiative_eV": 1.91, "emission_width_at_300_K_eV": 0.32}}, "structure": {"cell": {"a": 6.719, "b": 16.122, "c": 11.445, "beta": 90.79}, "sites": [["Ge", "4e", 0.1576, 0.1527, 0.279], ["Ge", "4e", 0.1734, 0.6925, 0.7761], ["Ge", "4e", 0.329, 0.1516, 0.7208], ["Ge", "4e", 0.3399, 0.5026, 0.7045], ["S", "4e", 0.0731, 0.1691, 0.5998], ["S", "4e", 0.1686, 0.6772, 0.2133], ["S", "4e", 0.1763, 0.6091, 0.622], ["S", "4e", 0.2213, 0.0364, 0.3779], ["S", "4e", 0.2727, 0.1129, 0.1053], ["S", "4e", 0.3293, 0.2442, 0.8633], ["S", "4e", 0.3332, 0.0257, 0.8006], ["S", "4e", 0.4202, 0.6677, 0.9019]], "relaxed_in": "r²SCAN+rVV10", "starting_structure": "a measured one from the Crystallography Open Database"}, "ground_state": {"method": "r²SCAN+rVV10", "program": "our DFT code", "energy_above_hull_meV_per_atom": 8, "magnetic_order": "none"}, "notes_on_the_results": {"notes": ["Aligned by the mean electrostatic potential, HSE06's valence-band top lies 0.42 eV below r²SCAN+rVV10's, and its conduction-band bottom 0.30 eV above r²SCAN+rVV10's, whose gap is 2.75 eV with the supercell's settings. Unless it is said below, a deep level stays put while those edges move, so its depth changes by that edge's shift.", "The level (0/−2) takes more than one electron at once, but there the charge −1 lies 0.08 eV higher, so near that a negative U isn't shown.", "At a charge of −2, one S atom nearby moves 2.1 Å, into the empty site, and then has 2 S at 2.06 Å. At a charge of 0, one S atom nearby moves 1.0 Å, and then has 1 S at 2.05 Å and 1 Ge at 2.25 Å, while 3 other S atoms move 0.6 to 0.9 Å, and 4 atoms have between them formed 2 S–S bonds of 2.05 to 2.17 Å. At a charge of +1, with one unpaired electron and 81% of the atoms' spin on two S, one S atom nearby moves 2.1 Å, into the empty site, and then has 2 S at 2.04 Å. At a charge of +2, one S atom nearby moves 2.2 Å, into the empty site, and then has 3 S at 2.08 Å.", "At a charge of −4 it or the atoms near it can rearrange, but the best such structure that was found misses being stable by 0.23 eV where it comes nearest: one S atom nearby moves 2.2 Å, into the empty site, and then has 2 S at 2.05 to 2.07 Å.", "At a charge of −2 the defect can capture a hole from the valence-band top, which frees 2.23 eV. The atoms then move, by 4.1 amu^½ Å in mass-weighted distance, and give 0.33 eV to phonons, so the emission peaks at 1.91 eV. Of that relaxation, 0.06 eV is the correction for the cell's size, mostly for the ions' polarisation beyond it. The motion and its forces are only those within the cell. By the forces that set off that motion, the phonons' mean energy is 32 meV, and so the Huang–Rhys factor is 10. That makes the band 0.24 eV wide at half its height in the cold, and 0.32 eV at 300 K. The two states' parabolas cross 2.8 eV up, which is the classical barrier to capture without light. Any error in HSE06's gap passes into these energies. This capture is at the level (−1/−2), 2.23 eV above the valence-band top and 1.24 eV below the conduction-band bottom. That isn't among the levels above, since the state at a charge of −1 misses being stable by 0.08 eV where it comes nearest. In that state, with one unpaired electron and 88% of the atoms' spin on one Ge and five S, one S atom nearby moves 1.9 Å, into the empty site, and then has 2 S at 2.06 Å. Stiff modes rule the phonons' mean energy, so the Huang–Rhys factor is a lower bound. In our tests in GaN, this method's emission peaks were 0.15 to 0.9 eV too low.", "At a charge of +1 at least one starting structure didn't settle, or rearranged the whole cell, and is left out. At a charge of −2 or above, the vacancy's holes can bond the anions around it in many ways. So further starting structures brought those anions together, or moved one towards the empty site. The most promising new structures, if any, were also relaxed in r²SCAN+rVV10, and count where it finds them clearly lower. A still lower one isn't ruled out.", "A separate search, for the crystal's neutral vacancies, which our DFT code relaxed from a learned potential's guesses, found this defect lower, with a formation energy at the valence-band top of 1.11 eV at a charge of 0, though perhaps on another site. So a stable charge or a level may be missing or wrong here.", "With the Fermi level less than 0.12 eV below the conduction-band bottom its energy is below zero, so it would form until it had pushed the Fermi level back.", "The size correction reaches 2.6 eV, so the energy at a charge of −3 and −4 is less sure. The charge +1 is stable by only 0.11 eV, which is within this method's error, so it may not be stable at all. At a charge of +2 it has in effect become S on Ge's site beside a vacancy of S. No barrier to that change was calculated, so a plain vacancy may persist, with other levels. Only the nearest neighbours are listed, so longer bonds may be left out. HSE06 often makes so wide a gap too narrow, by a few tenths of an eV or, in the widest, by over 2 eV, so levels may lie further from one edge or both than is given, and one just inside the true gap may be missed. The edges' error also passes into the formation energies of charged states, and of those with a shallow or localised carrier.", "The remaining notes are on the crystal's structure and ground state.", "The crystal lies 8 meV per atom above another structure of this formula, a measured one (COD 1528803) in space group I-42d, whose strongest bonds, judged by their lengths, form a three-dimensional network."]}, "run_times": {"this_property": ["Our DFT code, r²SCAN single point, 2 runs (48 atoms): 10 s (8 k-points) and 20 s (36 k-points) on 16 vCPUs (AMD EPYC).", "Our DFT code, r²SCAN single point with band energies, 3 runs (48 atoms): from 15 s (8 k-points, bands at 15 k-points) to 27 s (8 k-points, bands at 37 k-points) on 16 vCPUs (AMD EPYC), summing to 63 s.", "Our DFT code, HSE06 single point with band energies (48 atoms, 4 k-points, bands at 2 k-points): 3.3 min on 32 vCPUs (AMD EPYC).", "Our DFT code, r²SCAN DFPT Γ-point phonons, permittivity and Born charges with their ground state (48 atoms, 16 k-points, further k-points of its own for the field's response): 8.4 min on 16 vCPUs (AMD EPYC).", "pydefect, finite-size charge corrections, 62 runs: 2 to 4 s each on 4 vCPUs, summing to 2.6 min.", "Its runs, timed or not, include those on the perfect crystal, and any on an element, but not those behind its hull of competing phases."]}}